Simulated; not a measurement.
{"formula": "CrNiRu", "space_group": "P2_1/m", "property": "relaxed structure and formation energy", "method": {"name": "r²SCAN", "program": "dft", "known_error": "On magnetic metals in our tests, it missed measured formation enthalpies by 0.08 eV per atom and volumes by 2% on average. Its competing phases and elements may have used any of our builds. Put on one zero, their energies agreed within 0.13 meV per atom in nine of ten, but about one magnetic run in fifty ended in another state."}, "notes": ["A learned potential took the relaxation's first steps, and DFT finished it. No distortion of lower symmetry was looked for, except any that an order of spins or orbitals brings, so the crystal may be unstable against one.", "The hull is built from a list of measured and predicted phases of these elements, in the same method. Most of those were relaxed by a learned potential and then loosely by DFT, which in a few left the potential's cell as it was.", "In our tests the cohesive energies of 22 transition metals missed by 0.4 eV per atom on average, and a compound carries its elements' errors in proportion.", "The states at the Fermi level are averaged over about 0.1 eV.", "The formation energy is relative to antiferromagnetic bcc Cr, ferromagnetic fcc Ni and hcp Ru.", "Our list of phases has no other structure of this formula, so none was compared.", "r²SCAN puts the magnetic metals Cr, Fe and Co too low in energy beside many of their compounds, so one that has been made can seem unstable, most of all where that element is among its competing phases. In our tests, the formation energies of CoSb, Co₂P, Zr₂Co, HfCo₂, FeGe, FeSi and Cr₃Si lay about 0.1 to 0.2 eV per atom above measured ones, but those of Pt's alloys with Cr or Fe (CrPt₃, FePt, FePt₃ and Fe₃Pt) lay about as far below.", "r²SCAN can give a metal moments that are too large, or that the real one lacks, and can choose the wrong order."], "structure": {"cell": {"a": 4.477, "b": 4.138, "c": 4.56, "beta": 119.79}, "sites": [["Cr", "2e", 0.003, 0.25, 0.1768], ["Ni", "2e", 0.3505, 0.25, 0.847], ["Ru", "2e", 0.6743, 0.25, 0.489]], "relaxed_in": "r²SCAN", "before_relaxation": {"source": "a calculated one from the Alexandria database", "space_group": "P2_1/m", "cell": {"a": 4.444, "b": 4.114, "c": 4.557, "beta": 119.06}, "sites": [["Cr", "2e", 0.0112, 0.25, 0.1719], ["Ni", "2e", 0.3519, 0.25, 0.8507], ["Ru", "2e", 0.6887, 0.25, 0.5003]]}}, "values": {"formation_energy_eV_per_atom": 0.088, "energy_above_hull_meV_per_atom": 88, "cohesive_energy_eV_per_atom": 4.72, "band_gap_eV": 0.0, "states_at_fermi_level_per_eV_per_atom": 0.86, "unenhanced_sommerfeld_coefficient_mJ_per_K2_per_mol_of_atoms": 2.03, "density_g_per_cm3": 9.59, "volume_Å3_per_atom": 12.22, "magnetic_order": "antiferromagnetic", "kind_of_order_is_decided_in_this_method": true, "net_moment_μB_per_formula_unit": 0.0, "dimensions_of_bonding": 3, "is_polar": false, "nearest_neighbours_Å": {"Ni–Ni": 2.48, "Cr–Ru": 2.5}, "neighbours": {"Cr": "5 Ru at 2.50 to 2.72 Å, 5 Ni (1 at 2.54, 2 at 2.57 and 2 at 2.65 Å) and 2 Cr at 2.61 Å [anticuboctahedron]", "Ni": "2 Ni at 2.48 Å, 5 Cr (1 at 2.54, 2 at 2.57 and 2 at 2.65 Å) and 5 Ru (3 at 2.54, 1 at 2.63 and 1 at 2.67 Å) [anticuboctahedron]", "Ru": "5 Cr at 2.50 to 2.72 Å, 5 Ni (3 at 2.54, 1 at 2.63 and 1 at 2.67 Å) and 2 Ru at 2.62 Å [anticuboctahedron]"}, "lowest_mixture_of_other_formulas": [{"formula": "Cr", "share_of_atoms": 0.333}, {"formula": "Ni", "share_of_atoms": 0.333}, {"formula": "Ru", "share_of_atoms": 0.333}], "energy_above_that_mixture_meV_per_atom": 88}, "run_times": {"relaxation_and_ground_state": ["The learned potential PET-OMat, first guess at the structure, which DFT may not use (6 atoms): 9 s on 4 vCPUs (AMD EPYC).", "r²SCAN single point, 10 runs (6 atoms): from 13 s (700 k-points, light settings) to 33 s (640 k-points, spin-polarised, light settings) on 4 vCPUs (AMD EPYC), summing to 3.7 min.", "r²SCAN single point, 22 runs (spin-polarised): from 13 s (12 atoms, 300 k-points, light settings) to 33 s (12 atoms, 672 k-points) on 16 vCPUs, summing to 7.4 min.", "r²SCAN relaxation, 7 runs: from 13 s (6 atoms, 630 k-points, 7 steps) to 51 s (12 atoms, 576 k-points, spin-polarised, 4 steps) on 16 vCPUs (AMD EPYC), summing to 3.4 min.", "r²SCAN single point, 5 runs (6 atoms, spin-polarised): from 24 s (120 k-points) to 97 s (630 k-points, light settings) on 4 vCPUs (AMD EPYC), summing to 5.6 min.", "r²SCAN single point with band energies (12 atoms, 576 k-points, bands at 435 k-points, spin-polarised): 65 s on 16 vCPUs (AMD EPYC).", "Together these used 3.8 vCPU-hours."]}}